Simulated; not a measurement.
{"formula": "Tl4CaCdO8", "space_group": "R3m", "property": "electric field gradients and quadrupole couplings", "method": {"name": "r²SCAN", "program": "dft", "known_error": "In our tests on 74 crystals, 83 quadrupole couplings of various elements lay typically 10% from the measured ones, and within 25% four times in five, though small ones can be far off."}, "notes": ["The gradients are for atoms at rest. Vzz is the tensor's principal value of largest size. A coupling is the size of eQVzz/h, for the isotope's tabulated quadrupole moment Q (Stone, IAEA, INDC(NDS)-0833, 2021). A site's number counts its element's sites in the structure's order.", "Spin–orbit coupling is left out, which can move the gradients at and beside Tl. In our tests it moved some heavy elements' by next to nothing, and Bi's in Bi₂Se₃ by over half.", "We haven't compared a gradient at Tl1 and Tl2 with measurement, so the known error doesn't cover it."], "caution": "Some of these results are doubtful; see the notes after them.", "structure": {"cell": {"a": 6.755, "c": 16.36}, "sites": [["Tl", "3a", 0, 0, 0], ["Tl", "9b", 0.1638, 0.8362, 0.4544], ["Ca", "3a", 0, 0, 0.2421], ["Cd", "3a", 0, 0, 0.618], ["O", "3a", 0, 0, 0.379], ["O", "3a", 0, 0, 0.8643], ["O", "9b", 0.155, 0.845, 0.7078], ["O", "9b", 0.18, 0.82, 0.1969]], "relaxed_in": "r²SCAN", "starting_structure": "a calculated one from the Alexandria database"}, "values": {"sites": {"Tl1": {"Vzz_1e21_V_per_m2": 3.91, "asymmetry": 0.0}, "Tl2": {"Vzz_1e21_V_per_m2": 7.88, "asymmetry": 0.17}, "Ca": {"Vzz_1e21_V_per_m2": -0.15, "asymmetry": 0.0, "isotope": "43Ca", "quadrupole_coupling_size_MHz": 0.146, "highest_NQR_line_MHz": 0.031}, "Cd": {"Vzz_1e21_V_per_m2": -1.75, "asymmetry": 0.0}, "O1": {"Vzz_1e21_V_per_m2": -3.73, "asymmetry": 0.0, "Vzz_axis": "along c (towards a neighbouring Ca)", "isotope": "17O", "quadrupole_coupling_size_MHz": 2.31, "highest_NQR_line_MHz": 0.692}, "O2": {"Vzz_1e21_V_per_m2": 7.72, "asymmetry": 0.0, "Vzz_axis": "along c (towards a neighbouring Tl)", "isotope": "17O", "quadrupole_coupling_size_MHz": 4.78, "highest_NQR_line_MHz": 1.43}, "O3": {"Vzz_1e21_V_per_m2": 8.68, "asymmetry": 0.46, "Vzz_axis": "towards a neighbouring Tl", "isotope": "17O", "quadrupole_coupling_size_MHz": 5.37, "highest_NQR_line_MHz": 1.55}, "O4": {"Vzz_1e21_V_per_m2": -4.64, "asymmetry": 0.83, "Vzz_axis": "at 31° to its shortest bond (to Ca)", "isotope": "17O", "quadrupole_coupling_size_MHz": 2.87, "highest_NQR_line_MHz": 0.782}}}, "ground_state": {"method": "r²SCAN", "program": "dft", "energy_above_hull_meV_per_atom": 33, "magnetic_order": "none"}, "notes_on_the_results": {"notes": ["By Löwdin's projections, O2's p orbital along the axis of Vzz holds 1.51 electrons, and the two across it 1.69 each on average; O3's p orbital along the axis of Vzz holds 1.50 electrons, and the two across it 1.73 each on average; O4's p orbital along the axis of Vzz holds 1.76 electrons, and the two across it 1.63 each on average. These counts move charge from anions to cations, so they compare only between sites with like neighbours, and to about 0.03 electron. In our tests such counts followed large changes of a gradient, but not always those of about 10%.", "At Tl1, Tl2, Ca and Cd, a coarser mesh of k-points may change the gradient by up to a quarter, or by 0.04 × 10²¹ V/m² where it is small.", "Where the asymmetry is near 1, Vzz's sign and axis say little.", "The remaining notes are on the crystal's structure and ground state.", "The ground state's bands, in r²SCAN, touch or overlap only slightly, and that functional can close a real gap.", "Spin–orbit coupling takes the ground state's density of states at the Fermi level from 0.05 to 0.00 per eV per atom."]}, "run_times": {"this_property": ["r²SCAN single point with electric field gradients (14 atoms, 1,024 k-points): 45 s on 16 vCPUs (Intel Xeon).", "r²SCAN single point with electric field gradients (14 atoms, 432 k-points): 47 s on 4 vCPUs (Intel Xeon).", "r²SCAN single point (14 atoms, 432 k-points): 41 s on 4 vCPUs (Intel Xeon).", "Together these used 18 vCPU-minutes."]}}